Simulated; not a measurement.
{"formula": "YAgW2O8", "space_group": "C2/m", "property": "refractive index and optical absorption", "method": {"name": "r²SCAN by independent particles, moved to HSE06's gap, without excitons, local fields, phonons or spin–orbit coupling", "program": "dft", "known_error": "In our tests on 54 crystals with direct gaps over 1.2 eV, it missed the refractive index measured below the gap by 3% on average, while Abbe numbers were about a quarter too high, and absorption near the edge was often only half the measured."}, "notes": ["If p, d or f levels of W form a band edge, spin–orbit coupling mixes them, which can brighten a weak or forbidden transition, though not one that parity forbids, and can shrink the spread between polarisations.", "The onsets share the error of HSE06's gap. In our tests on 35 oxides of early transition metals to which it gave over 4 eV, HSE06's gap was always wider than the measured one, mostly an edge of absorption, by 1.0 eV on average.", "Coordinates of k are in the reciprocal axes of the conventional cell.", "The remaining notes are on the crystal's structure and ground state.", "r²SCAN puts Cu's and Ag's filled d levels too high, so such a compound's gap is typically 0.8 to 1.5 eV too narrow, and can close."], "caution": "Some of these results are doubtful; see the notes after them.", "values": {"refractive_index_at_long_wavelengths": 2.14, "electronic_permittivity": 4.57, "refractive_index_at_589_nm": 2.19, "refractive_index_at_589_nm_by_polarisation": {"along b": 2.17, "at 17° from c": 2.19, "at 21° from a": 2.22}, "birefringence_at_long_wavelengths": 0.041, "birefringence_at_589_nm": 0.048, "abbe_number": 29, "onset_of_direct_absorption_at_1_per_μm_eV": 4.73, "onset_above_band_gap_eV": 0.22, "onset_of_direct_absorption_at_10_per_μm_eV": 5.16, "direct_absorption_at_589_nm_per_μm": 0, "efficiency_of_an_ideal_solar_cell_0.5_μm_thick_by_direct_absorption_percent": 0.0}, "structure": {"cell": {"a": 9.884, "b": 10.733, "c": 7.217, "beta": 127.24}, "sites": [["Ag", "4i", 0.1841, 0, 0.5166], ["Y", "4g", 0, 0.1941, 0], ["W", "4h", 0, 0.3334, 0.5], ["W", "4i", 0.2933, 0, 0.0301], ["O", "4i", 0.0596, 0, 0.8672], ["O", "4i", 0.4782, 0, 0.662], ["O", "8j", 0.0485, 0.2337, 0.3524], ["O", "8j", 0.1713, 0.3705, 0.0891], ["O", "8j", 0.2254, 0.3754, 0.7538]], "relaxed_in": "r²SCAN", "starting_structure": "a calculated one from the Materials Cloud three-dimensional crystals database, as copied in the data set Massive Atomic Diversity"}, "ground_state": {"method": "r²SCAN", "program": "dft", "energy_above_hull_meV_per_atom": 0, "magnetic_order": "none"}, "notes_on_the_results": {"notes": ["Every transition is moved up by 1.18 eV, which makes the least direct gap 4.53 eV, as in HSE06. That is also its band gap, to within 0.02 eV.", "The transition across r²SCAN's least direct gap, at a point near k = (0, 0.4, 0), is weak: its Kane energy 2|p|²/m is 0.02 eV, as a mean over polarisations. The first transition at that point whose mean Kane energy is 1 eV or more lies 1.68 eV higher.", "Some polarisation reaches 1 per μm at 4.71 eV, and at 4.79 eV all of them do, a spread of 0.08 eV. The first polarisation lies at 8° from c and the last along b, 90° apart.", "Up to 12 eV, the mean ε₂, smoothed, has peaks of 6.5 at 7.0 eV and 5.2 at 10.9 eV.", "Spin–orbit coupling, which is left out, narrows the least direct gap by 0.07 eV, and may move the onsets by as much.", "The remaining notes are on the crystal's structure and ground state.", "Learned potentials relaxed some other structures of this formula and put them higher, and DFT didn't calculate them, so one may still be lower."]}, "run_times": {"this_property": ["HSE06 single point with band energies (24 atoms, 3×3×3 k-mesh, bands at 7 k-points): 39 s on 16 vCPUs (AMD EPYC).", "r²SCAN single point with independent-particle optics, 2 runs (24 atoms, 60 k-points): 32 s (1 k-point for the optics, 67 empty bands) and 11 min (98 empty bands) on 4 vCPUs (AMD EPYC).", "Together these used 55 vCPU-minutes."]}}